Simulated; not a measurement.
{"material": "amorphous SiO₂/largely crystalline HfO₂ with an oxide layer of 75% Ga and 25% Tl", "family": "dipole layers between amorphous silica and largely crystalline hafnia", "design": {"dopant": "Tl", "codopant": "Ga", "share": 75}, "added_cations_1e14_per_cm2": {"Ga": 5.44, "Tl": 1.81}, "method": "Learned potentials made this structure. NEP89 quenched the two films, and PET-MAD relaxed them, and then, with every mass set to 25 u, melted the middle of the stack at 5000 K, held it at 3200 K for 4.5 ps, cooled it to 1400 K in 9 ps and then to 100 K, and relaxed it. r²SCAN at 500 eV (PAW, Γ point, dipole correction) then relaxed it for up to 12 steps, towards 0.12 eV/Å. Atoms tagged 0 stayed where the potentials put them, and those tagged 2 moved as one body. The undoped stacks' and crystalline oxides' values were calculated beforehand in the DFT code, with the same PAW files. A threshold shift is the vacuum step of a blank, which is the same stack with a layer of HfO₂, less this stack's.", "check_against_measurements": "This method missed its check: for six elements, differences between mean shifts were 0.32 V off, where 0.25 was allowed and predicting no change gives 0.44. That supports a large change's direction, and not its size. The other quantities are unchecked. No measured shift was compared for Ga. No measured shift was compared for Tl.", "limits": "There is no silicon channel, gate metal or fixed charge, and the layer was put at the interface by hand. The potentials have no explicit long-range electrostatics. PET-MAD's energies favour large dipoles more than r²SCAN's do, so it probably exaggerates differences between layers. The slab's free faces can set its gap. The melt's height is fixed by an assumed volume for each oxide, which the added thickness mostly repeats.", "note": "This is one small glass. Its step scatters from glass to glass by 0.6 to 1.2 V, depending on the layer, so only the mean of many is a prediction. A state's shares are as the DFT code divides it among the atoms, and another division would give other shares.", "zero_of_the_shifts": "The blank only adds HfO₂ to HfO₂, which should shift nothing, yet its vacuum step lies 0.26 ± 0.05 V from that of the stack with no layer, for an unknown cause. So the zero of these shifts is unsure by about that much, and those from the blank were mostly more negative than the measured ones.", "threshold_shift_of_all_cells_V": {"mean": -0.435, "standard_error": 0.077, "cells": 125, "mean_from_the_stack_with_no_layer": -0.174}, "r2SCAN": {"vacuum_step_hafnia_less_silica_eV": -1.995, "slab_gap_eV": 3.74, "highest_filled_state_shares": {"O": 0.58, "Si": 0.01, "Hf": 0.02, "Ga": 0.02, "Tl": 0.38}, "lowest_empty_state_shares": {"O": 0.44, "Si": 0.01, "Hf": 0.39, "Ga": 0.09, "Tl": 0.07}, "threshold_shift_V": 0.378, "largest_force_left_eV_per_angstrom": 0.15, "dopants": {"Ga": {"effective_coordination_number": 4.03, "oxygen_bond_angstrom": 1.862, "share_of_its_oxygens_on_Si": 0.32, "share_of_its_oxygens_on_Hf": 0.58}, "Tl": {"effective_coordination_number": 4.91, "oxygen_bond_angstrom": 2.755, "share_of_its_oxygens_on_Si": 0.36, "share_of_its_oxygens_on_Hf": 0.55}}, "Si_O_Si_bridges": 44, "oxygens_on_one_Si": 8, "O_O_bonds": 0}, "structure_from_the_learned_potentials": {"cell_angstrom": [10.5, 10.5, 29.0], "elements": "O O O O Si O Si O O O O O Si O O Si Si Si O Si Si O O O Si O Si O O Si O O O Si O O O O O Si Si O O Si O O O O O Si Si O O O O O O Si Si O Si O O O Si Si O O Si O O Si O O Hf Hf O O O O O O O O O Hf Hf O Hf O Hf Hf Hf Hf O O Hf O Hf O O O O O O O O Hf Hf O Hf Hf Hf O O O Hf O O O O O O Hf O Hf O O O O O O Hf Hf O O O Hf O O O O Hf Hf O O O O O Ga Ga O Ga Tl Tl Ga O O Ga Ga O O", "tags": "101100001101111010111001000011101101111100010001011101000000111001010010112112121122211212111222212212111212222211222221211211111212212111122212111111111111111111", "positions_angstrom": [[4.796, 7.798, 10.384], [8.443, 6.073, 7.978], [6.228, 5.671, 12.405], [5.404, 9.912, 11.999], [9.724, 2.888, 8.459], [2.887, 0.908, 8.164], [4.263, 3.494, 7.132], [10.034, 6.24, 5.968], [0.796, 9.437, 10.173], [4.2, 0.381, 18.3], [4.219, 4.968, 6.465], [10.366, 6.527, 10.304], [3.643, 1.744, 9.436], [5.153, 5.316, 10.08], [1.889, 2.718, 13.164], [7.697, 0.242, 5.989], [4.274, 0.418, 14.986], [8.454, 5.959, 6.345], [3.528, 9.768, 15.911], [5.055, 6.163, 13.428], [6.548, 5.137, 10.912], [3.634, 6.554, 8.327], [2.22, 6.694, 6.162], [1.246, 0.237, 12.426], [1.938, 1.7, 7.077], [7.77, 4.581, 5.755], [6.352, 8.117, 6.249], [4.83, 7.526, 6.104], [7.905, 5.862, 10.395], [6.08, 0.33, 10.863], [7.236, 1.198, 11.551], [3.028, 2.708, 6.376], [8.921, 8.759, 9.105], [9.201, 5.742, 9.416], [8.655, 2.882, 7.272], [9.081, 2.191, 9.869], [5.812, 10.493, 14.74], [5.83, 6.49, 14.821], [2.879, 1.727, 10.905], [2.444, 1.402, 12.485], [7.491, 9.409, 8.632], [9.236, 10.458, 5.546], [0.541, 7.594, 8.063], [1.478, 9.349, 11.612], [6.641, 9.567, 5.517], [3.904, 3.24, 8.724], [10.012, 4.357, 9.094], [6.784, 9.724, 9.977], [6.643, 8.289, 7.832], [4.016, 6.468, 9.875], [8.129, 2.506, 11.202], [3.052, 9.305, 11.419], [7.672, 0.173, 7.623], [0.998, 7.927, 12.219], [0.144, 10.117, 7.83], [0.609, 8.67, 5.662], [5.844, 3.1, 6.961], [0.024, 8.908, 8.911], [0.727, 7.261, 6.463], [7.322, 1.73, 5.437], [1.103, 6.477, 11.388], [4.455, 7.616, 12.974], [2.588, 6.332, 10.678], [1.306, 0.767, 5.905], [0.179, 10.134, 6.2], [4.468, 8.632, 11.732], [0.671, 2.4, 7.878], [0.954, 5.374, 12.525], [3.73, 6.478, 6.729], [7.495, 7.1, 5.703], [5.084, 1.118, 9.848], [7.357, 3.101, 6.343], [8.089, 3.404, 18.532], [10.224, 1.956, 19.832], [7.439, 7.139, 23.135], [1.269, 3.621, 19.455], [10.241, 7.19, 18.026], [8.587, 1.889, 23.563], [7.717, 7.046, 17.764], [8.913, 3.64, 21.75], [5.535, 1.978, 19.825], [10.326, 8.913, 19.928], [3.336, 5.385, 23.56], [0.939, 3.636, 21.557], [0.9, 8.888, 23.515], [1.002, 0.217, 19.488], [9.056, 1.814, 17.792], [8.588, 8.887, 23.563], [6.379, 3.772, 19.481], [6.188, 3.641, 21.55], [3.931, 8.903, 17.724], [3.717, 5.457, 18.211], [1.241, 7.302, 19.348], [7.439, 3.639, 23.136], [3.342, 8.892, 23.559], [6.146, 8.89, 23.504], [4.778, 8.891, 22.03], [5.186, 6.848, 17.653], [10.03, 8.889, 22.041], [3.342, 1.889, 23.559], [0.074, 3.716, 17.795], [3.658, 3.639, 21.742], [7.524, 8.769, 19.736], [2.285, 5.474, 19.635], [2.237, 9.148, 19.022], [3.663, 7.14, 21.75], [2.653, 7.114, 17.732], [4.778, 1.891, 22.029], [7.442, 0.138, 23.136], [0.898, 1.89, 23.518], [10.03, 1.89, 22.042], [2.192, 3.638, 23.14], [6.066, 0.017, 19.351], [10.301, 0.082, 17.88], [8.911, 7.142, 21.745], [6.142, 5.39, 23.507], [2.192, 7.139, 23.14], [6.189, 7.138, 21.548], [0.941, 7.142, 21.556], [4.976, 5.33, 19.837], [3.662, 0.142, 21.743], [9.616, 2.42, 15.645], [1.698, 1.631, 16.541], [2.197, 0.139, 23.141], [3.888, 5.082, 13.57], [6.377, 7.204, 19.394], [7.956, 0.472, 18.795], [1.453, 4.629, 15.259], [5.676, 4.205, 17.396], [0.894, 5.393, 23.508], [5.997, 9.374, 17.547], [8.584, 5.392, 23.559], [4.776, 5.389, 22.032], [6.712, 5.788, 16.364], [6.146, 1.892, 23.503], [4.902, 8.747, 19.82], [7.26, 1.522, 16.612], [9.088, 5.383, 18.312], [7.535, 5.505, 19.696], [8.915, 0.139, 21.75], [0.94, 0.138, 21.56], [6.19, 0.138, 21.55], [8.9, 8.942, 18.25], [10.026, 5.392, 22.035], [3.533, 0.767, 13.573], [6.969, 3.582, 10.827], [8.51, 9.389, 16.322], [2.247, 1.797, 19.409], [4.372, 1.846, 15.931], [6.913, 10.191, 16.136], [3.196, 1.795, 17.633], [8.854, 2.908, 12.622], [8.458, 3.077, 14.375], [0.104, 6.714, 15.106], [0.661, 10.223, 15.32], [2.175, 4.464, 13.552], [6.854, 3.782, 14.919], [2.942, 3.656, 17.917], [0.836, 3.177, 16.095], [5.974, 2.734, 16.128], [10.328, 5.301, 19.919], [8.623, 5.222, 16.308]]}, "structure_after_r2SCAN": {"cell_angstrom": [10.5, 10.5, 29.0], "elements": "O O O O Si O Si O O O O O Si O O Si Si Si O Si Si O O O Si O Si O O Si O O O Si O O O O O Si Si O O Si O O O O O Si Si O O O O O O Si Si O Si O O O Si Si O O Si O O Si O O Hf Hf O O O O O O O O O Hf Hf O Hf O Hf Hf Hf Hf O O Hf O Hf O O O O O O O O Hf Hf O Hf Hf Hf O O O Hf O O O O O O Hf O Hf O O O O O O Hf Hf O O O Hf O O O O Hf Hf O O O O O Ga Ga O Ga Tl Tl Ga O O Ga Ga O O", "tags": "101100001101111010111001000011101101111100010001011101000000111001010010112112121122211212111222212212111212222211222221211211111212212111122212111111111111111111", "positions_angstrom": [[4.837, 7.817, 10.305], [8.443, 6.073, 7.978], [6.17, 5.665, 12.287], [5.412, 9.896, 11.936], [9.724, 2.888, 8.459], [2.887, 0.908, 8.164], [4.263, 3.494, 7.132], [10.034, 6.24, 5.968], [0.778, 9.433, 10.164], [4.148, 0.068, 17.96], [4.219, 4.968, 6.465], [10.402, 6.538, 10.271], [3.632, 1.752, 9.415], [5.196, 5.325, 9.962], [1.856, 2.671, 13.149], [7.697, 0.242, 5.989], [4.207, 0.205, 14.72], [8.454, 5.959, 6.345], [3.446, 9.52, 15.567], [5.004, 6.185, 13.285], [6.566, 5.132, 10.817], [3.634, 6.554, 8.327], [2.22, 6.694, 6.162], [1.183, 0.225, 12.343], [1.938, 1.7, 7.077], [7.77, 4.581, 5.755], [6.352, 8.117, 6.249], [4.83, 7.526, 6.104], [7.944, 5.878, 10.401], [6.098, 0.379, 10.866], [7.224, 1.263, 11.588], [3.028, 2.708, 6.376], [8.919, 8.743, 9.093], [9.222, 5.75, 9.402], [8.655, 2.882, 7.272], [9.086, 2.193, 9.866], [5.728, 10.303, 14.434], [5.853, 6.576, 14.613], [2.791, 1.767, 10.83], [2.375, 1.386, 12.379], [7.491, 9.409, 8.632], [9.236, 10.458, 5.546], [0.541, 7.594, 8.063], [1.492, 9.332, 11.569], [6.641, 9.567, 5.517], [3.904, 3.24, 8.724], [10.012, 4.357, 9.094], [6.834, 9.801, 9.977], [6.643, 8.289, 7.832], [4.059, 6.473, 9.84], [8.13, 2.56, 11.188], [3.053, 9.342, 11.289], [7.672, 0.173, 7.623], [1.075, 7.894, 12.184], [0.144, 10.117, 7.83], [0.609, 8.67, 5.662], [5.844, 3.1, 6.961], [0.024, 8.908, 8.911], [0.727, 7.261, 6.463], [7.322, 1.73, 5.437], [1.152, 6.46, 11.325], [4.345, 7.607, 12.841], [2.648, 6.316, 10.661], [1.306, 0.767, 5.905], [0.179, 10.134, 6.2], [4.458, 8.656, 11.626], [0.671, 2.4, 7.878], [0.978, 5.32, 12.422], [3.73, 6.478, 6.729], [7.495, 7.1, 5.703], [5.061, 1.147, 9.881], [7.357, 3.101, 6.343], [8.017, 3.151, 18.04], [10.153, 1.668, 19.39], [7.373, 6.853, 22.704], [1.235, 3.338, 19.059], [10.194, 6.895, 17.582], [8.521, 1.603, 23.132], [7.693, 6.646, 17.304], [8.847, 3.354, 21.319], [5.51, 1.699, 19.387], [10.266, 8.626, 19.501], [3.271, 5.1, 23.129], [0.873, 3.35, 21.126], [0.834, 8.602, 23.084], [0.95, -0.078, 19.064], [9.042, 1.54, 17.385], [8.522, 8.601, 23.132], [6.33, 3.502, 19.055], [6.122, 3.355, 21.119], [3.886, 8.599, 17.341], [3.643, 5.17, 17.812], [1.178, 7.021, 18.916], [7.374, 3.353, 22.705], [3.277, 8.607, 23.128], [6.081, 8.604, 23.073], [4.713, 8.605, 21.599], [5.129, 6.551, 17.273], [9.965, 8.604, 21.61], [3.276, 1.604, 23.128], [0.027, 3.483, 17.435], [3.592, 3.353, 21.311], [7.49, 8.45, 19.288], [2.221, 5.204, 19.238], [2.182, 8.863, 18.634], [3.597, 6.854, 21.319], [2.601, 6.844, 17.337], [4.712, 1.605, 21.598], [7.376, -0.148, 22.705], [0.832, 1.605, 23.087], [9.964, 1.604, 21.611], [2.126, 3.352, 22.709], [6.026, -0.273, 18.928], [10.249, -0.226, 17.458], [8.846, 6.856, 21.314], [6.076, 5.104, 23.076], [2.126, 6.853, 22.709], [6.123, 6.852, 21.117], [0.875, 6.856, 21.125], [4.921, 5.06, 19.438], [3.596, -0.144, 21.312], [9.601, 2.206, 15.357], [1.633, 1.365, 16.259], [2.131, -0.147, 22.71], [3.878, 5.082, 13.56], [6.34, 6.888, 18.978], [7.906, 0.166, 18.342], [1.43, 4.512, 15.151], [5.552, 3.933, 17.074], [0.829, 5.108, 23.077], [5.952, 9.09, 17.128], [8.519, 5.106, 23.128], [4.71, 5.103, 21.601], [6.609, 5.482, 15.961], [6.08, 1.606, 23.072], [4.866, 8.442, 19.399], [7.238, 1.281, 16.197], [9.064, 5.063, 17.888], [7.513, 5.206, 19.301], [8.849, -0.147, 21.319], [0.875, -0.148, 21.129], [6.124, -0.148, 21.119], [8.852, 8.655, 17.806], [9.96, 5.106, 21.604], [3.491, 0.681, 13.352], [6.96, 3.582, 10.692], [8.456, 9.086, 15.901], [2.196, 1.498, 19.088], [4.3, 1.601, 15.685], [6.886, 9.939, 15.743], [3.149, 1.501, 17.33], [8.81, 3.104, 12.569], [8.48, 3.338, 14.364], [-0.086, 6.579, 14.713], [0.561, 9.961, 14.972], [2.182, 4.431, 13.473], [6.645, 3.682, 14.674], [2.886, 3.353, 17.606], [0.839, 2.922, 15.738], [5.905, 2.464, 15.804], [10.254, 5.045, 19.494], [8.614, 4.864, 15.691]]}, "run_times": ["melt and quench of 2 cells with the learned potential PET-MAD, 64 runs (162 atoms): 3,101 to 7,456 s each on 4 vCPUs (AMD EPYC, Intel Xeon).", "r²SCAN relaxation, 126 runs (162 atoms): 112 to 1,014 s each on 16 vCPUs (AMD EPYC, Intel Xeon).", "HSE06 single point, 4 runs (162 atoms): 435 to 557 s each on 16 vCPUs (AMD EPYC)."]}